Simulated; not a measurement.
{"formula": "Tl5Se2Cl", "space_group": "P4/ncc", "property": "electric field gradients and quadrupole couplings", "method": {"name": "r²SCAN+rVV10", "program": "dft", "known_error": "In our tests on 74 crystals, 83 quadrupole couplings of various elements lay typically 10% from the measured ones, and within 25% four times in five, though small ones can be far off."}, "notes": ["The gradients are for atoms at rest. Vzz is the tensor's principal value of largest size. A coupling is the size of eQVzz/h, for the isotope's tabulated quadrupole moment Q (Stone, IAEA, INDC(NDS)-0833, 2021). A site's number counts its element's sites in the structure's order.", "Spin–orbit coupling is left out, which can move the gradients at and beside Tl. In our tests it moved some heavy elements' by next to nothing, and Bi's in Bi₂Se₃ by over half.", "We haven't compared a gradient at Tl1 and Tl2 with measurement, so the known error doesn't cover it.", "The remaining notes are on the crystal's structure and ground state.", "Without spin–orbit coupling, a narrow gap in r²SCAN+rVV10 of a compound of Sb, Te, Hg or Tl can be too wide as well as too narrow.", "With spin–orbit coupling a gap in r²SCAN+rVV10 is usually too narrow, so it needn't be nearer the real one than the gap without."], "caution": "Some of these results are doubtful; see the notes after them.", "values": {"sites": {"Tl1": {"Vzz_1e21_V_per_m2": 11.8, "asymmetry": 0.0}, "Tl2": {"Vzz_1e21_V_per_m2": 13.6, "asymmetry": 0.93}, "Se": {"Vzz_1e21_V_per_m2": -4.5, "asymmetry": 0.58}, "Cl": {"Vzz_1e21_V_per_m2": -0.24, "asymmetry": 0.0, "Vzz_axis": "along c (towards a neighbouring Tl)", "isotope": "35Cl", "quadrupole_coupling_size_MHz": 0.48, "highest_NQR_line_MHz": 0.24}}}, "structure": {"origin_choice": 2, "cell": {"a": 8.562, "c": 12.789}, "sites": [["Tl", "4c", 0.25, 0.25, 0.202], ["Tl", "16g", 0.0866, 0.6187, 0.1025], ["Se", "8f", 0.0913, 0.9087, 0.25], ["Cl", "4c", 0.25, 0.25, 0.4505]], "relaxed_in": "r²SCAN+rVV10", "starting_structure": "a calculated one from the Materials Project"}, "ground_state": {"method": "r²SCAN+rVV10", "program": "dft", "energy_above_hull_meV_per_atom": 0, "magnetic_order": "none"}, "notes_on_the_results": {"notes": ["By Löwdin's projections, Cl's p orbital along the axis of Vzz holds 1.81 electrons, and the two across it 1.81 each on average. These counts move charge from anions to cations, so they compare only between sites with like neighbours, and to about 0.03 electron. In our tests an imbalance of under 0.2 electron followed the gradient poorly.", "Where the asymmetry is near 1, Vzz's sign and axis say little.", "The remaining notes are on the crystal's structure and ground state.", "Learned potentials relaxed some other structures of this formula and put them higher, and DFT didn't calculate them, so one may still be lower.", "The ground state's band edges weren't searched for again with spin–orbit coupling, so its gap with that may be too wide."]}, "run_times": {"this_property": ["r²SCAN+rVV10 single point with electric field gradients (32 atoms, 36 k-points): 19 s on 16 vCPUs (AMD EPYC).", "r²SCAN+rVV10 single point (32 atoms, 36 k-points): 25 s on 16 vCPUs (AMD EPYC).", "Together these used 12 vCPU-minutes."]}}